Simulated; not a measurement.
{"formula": "VAl", "space_group": "P2_1/m", "property": "Bader charges", "method": {"name": "r²SCAN, with Bader's analysis of the density", "program": "our DFT code", "known_error": "In our tests on over 100 crystals, our DFT code's and VASP's mean charges of an element differed by 0.01 e in the median, and by about 0.3 e at most, in perchlorates, where our DFT code's match a calculation with all the electrons."}, "notes": ["A Bader charge is not an oxidation state: in a salt it's usually smaller, and in an alloy it also counts how the atoms share the space.", "Our own script averages the atoms' charges, and gives any maximum of the density on a bond between two like atoms of a non-metal or metalloid to those atoms.", "Electrons between the atoms, as in an electride, count as an atom's unless the density has a maximum there.", "The remaining notes are on the crystal's structure and ground state.", "r²SCAN can give a metal moments that are too large, or that the real one lacks, and can choose the wrong order.", "r²SCAN's large moments on V made several metals' volumes over 5% too large in our tests."], "structure": {"cell": {"a": 2.762, "b": 4.434, "c": 4.803, "beta": 94.74}, "sites": [["V", "2e", 0.0767, 0.25, 0.3437], ["Al", "2e", 0.5115, 0.25, 0.8361]], "relaxed_in": "r²SCAN", "starting_structure": "a calculated one from the Alexandria database"}, "values": {"mean_charges_e": {"V": 0.2, "Al": -0.2}, "mean_basin_volumes_Å3": {"V": 13.9, "Al": 15.4}}, "ground_state": {"method": "r²SCAN", "program": "our DFT code", "energy_above_hull_meV_per_atom": 0, "magnetic_order": "antiferromagnetic"}, "run_times": {"this_property": ["Our DFT code, r²SCAN single point with Bader charges (8 atoms, 784 k-points, spin-polarised): 28 s on 16 vCPUs (AMD EPYC)."]}}